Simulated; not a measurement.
{"formula": "C20H16N2O8", "space_group": "P-1", "property": "band gap", "method": {"name": "HSE06, without phonons or spin–orbit coupling, but for the values that name the coupling", "program": "dft", "known_error": ""}, "notes": ["Coordinates of k are in the reciprocal axes of the conventional cell."], "values": {"band_gap_eV": 2.67, "gap_type": "indirect", "valence_top_at": "zone-boundary point k = (0.5, −0.5, 0)", "conduction_bottom_at": "zone-boundary point k = (0, 0, 0.5)", "least_direct_gap_eV": 2.79, "least_direct_gap_at": "Γ", "band_gap_with_spin_orbit_eV": 2.67}, "structure": {"cell": {"a": 5.381, "b": 6.59, "c": 12.665, "alpha": 95.35, "beta": 98.98, "gamma": 101.59}, "sites": [["C", "2i", 0.012, 0.1942, 0.0852], ["C", "2i", 0.0459, 0.0696, 0.1608], ["C", "2i", 0.0924, 0.4657, 0.6914], ["C", "2i", 0.1102, 0.1478, 0.5857], ["C", "2i", 0.1241, 0.8425, 0.4844], ["C", "2i", 0.1432, 0.5283, 0.3753], ["C", "2i", 0.2165, 0.3076, 0.6733], ["C", "2i", 0.2287, 0.3258, 0.0488], ["C", "2i", 0.2484, 0.6772, 0.4617], ["C", "2i", 0.2975, 0.0275, 0.2102], ["H", "2i", 0.1229, 1.0192, 0.8141], ["H", "2i", 0.1808, 0.8022, 0.9542], ["H", "2i", 0.1747, 0.5886, 0.7578], ["H", "2i", 0.2378, 0.4022, 0.3568], ["H", "2i", 0.3282, 0.4662, 0.9314], ["H", "2i", 0.3935, 0.2997, 0.7254], ["H", "2i", 0.4266, 0.6736, 0.5141], ["H", "2i", 0.5146, 0.0429, 0.3513], ["O", "2i", 0.1712, 0.375, 0.9514], ["O", "2i", 0.3492, 0.0825, 0.316], ["O", "2i", 0.4441, 0.3851, 0.1061], ["O", "2i", 0.4295, 0.9408, 0.1597], ["N", "2i", 0.2273, 0.9897, 0.5685]], "relaxed_in": "r²SCAN+rVV10", "starting_structure": "a measured one from the Crystallography Open Database"}, "ground_state": {"method": "r²SCAN+rVV10", "program": "dft", "energy_above_hull_meV_per_atom": 232, "band_gap_eV": 2.04, "magnetic_order": "none"}, "notes_on_the_results": {"notes": ["Spin–orbit coupling doesn't change the gap in r²SCAN on this structure, and so is taken not to change HSE06's.", "The remaining notes are on the crystal's structure and ground state.", "Its volume ends 7% smaller than in the measured structure from which it began. The calculation leaves out thermal and zero-point expansion."]}, "run_times": {"this_property": ["HSE06 single point with band energies (46 atoms, 30 k-points, bands at 6 k-points): 25 s on 32 vCPUs (AMD EPYC).", "r²SCAN single point, 2 runs (46 atoms): 5 s (24 k-points) and 18 s (105 k-points) on 16 vCPUs (AMD EPYC).", "r²SCAN single point with band energies, 2 runs (46 atoms, 24 k-points): 13 s (bands at 36 k-points) and 23 s (bands at 108 k-points) on 16 vCPUs.", "r²SCAN+SOC single point with band energies (46 atoms, 24 k-points, with a search for the band edges over many further k-points): 18 s on 16 vCPUs (AMD EPYC).", "Together these used 34 vCPU-minutes.", "Of these, the runs added for a study of the band edges with spin–orbit coupling (methods run: r²SCAN, r²SCAN+SOC) used 21 vCPU-minutes.", "A calculation may also rest on runs that weren't added for it."]}}